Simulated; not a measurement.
{"formula": "Mn2RuIr6", "space_group": "P-1", "property": "altermagnetism and spin splitting", "method": {"name": "r²SCAN", "program": "dft", "known_error": "Its classing of a given order agreed with a second analysis for all 137 antiferromagnets in our tests, so it is as sure as the calculated order and structure."}, "notes": ["In the calculated order, spins are opposed in all of the Mn–Mn pairs at 2.72 Å and in none at 3.77 Å. The real crystal's pattern can be another.", "The values leave out spin–orbit coupling.", "The remaining notes are on the crystal's structure and ground state.", "r²SCAN can give a metal moments that are too large, or that the real one lacks, and can choose the wrong order."], "structure": {"cell": {"a": 4.686, "b": 4.685, "c": 6.754, "alpha": 83.44, "beta": 76.39, "gamma": 60.29}, "sites": [["Mn", "2i", 0.4395, 0.6748, 0.6666], ["Ru", "1a", 0, 0, 0], ["Ir", "2i", 0.1132, 0.3366, 0.6671], ["Ir", "2i", 0.2242, 1.0013, 0.335], ["Ir", "2i", 0.3347, 0.3336, 0.9965]], "relaxed_in": "r²SCAN", "starting_structure": "a calculated one from the Alexandria database"}, "values": {"is_altermagnet": false, "largest_spin_moment_within_a_sphere_μB": 3.42}, "ground_state": {"method": "r²SCAN", "program": "dft", "energy_above_hull_meV_per_atom": 84, "magnetic_order": "antiferromagnetic"}, "notes_on_the_results": {"notes": ["It isn't an altermagnet, since a translation takes one spin's atoms to the other's, which makes the two spins' bands the same at every k-point. None of the orders that were searched is one."]}}